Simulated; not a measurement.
{"formula": "CdF2", "space_group": "Fm-3m", "property": "a first look at the mean thermal expansion and, from orthorhombic up, each axis's", "method": {"name": "quasi-harmonic phonons in a learned potential, starting from the crystal as relaxed in r²SCAN", "program": "the learned potential PET-OMAD", "settings": {"potential": "PET-OMAD"}, "run_in": "PET-OMAD", "by_quantity": ["bulk modulus: PET-OMAD, Reuss's bound at 300 K, on a structure that the potential relaxed and DFT didn't", "Grüneisen parameter, linear thermal expansion: PET-OMAD, quasi-harmonic to first order, on a structure that the potential relaxed and DFT didn't, at 300 K", "heat capacity: PET-OMAD, quasi-harmonic to first order, at constant pressure, on a structure that the potential relaxed and DFT didn't, at 300 K"], "in_general": "The potential, not DFT, relaxes the crystal, whose phonons are calculated with it pulled and pushed. Grüneisen's relation gives the expansion, at the volume of 0 K. A potential's phonons can change erratically with strain. Which axis expands most is often wrong. The potential gives the forces and stresses. Our own scripts relax the crystal and take its compliance and force constants by finite differences, phonopy interpolates those, and the scripts sum over the modes.", "caveats": ["This first-order formula was chosen here over the full quasi-harmonic one because it matched measured expansions better, and this crystal may have been among those compared."]}, "structure": {"cell": {"a": 5.388}, "sites": [["Cd", "4a", 0, 0, 0], ["F", "8c", 0.25, 0.25, 0.25]], "relaxed_in": "r²SCAN", "starting_structure": "a measured one from the Crystallography Open Database"}, "values": {"mean_linear_thermal_expansion_at_300_K_by_a_learned_potential_in_10⁻⁶/K": 21.5, "mean_linear_thermal_expansion_from_300_to_1000_K_by_a_learned_potential_in_10⁻⁶/K": null, "mean_Grüneisen_parameter_at_300_K_by_a_learned_potential": 2.37, "thermal_pressure_coefficient_at_300_K_by_a_learned_potential_in_MPa/K": 6.75, "Reuss_bulk_modulus_at_300_K_by_a_learned_potential_in_GPa": "100.0 (and 108.5 at 0 K without vibrations)", "heat_capacity_at_constant_pressure_at_300_K_by_a_learned_potential_in_J/(K·mol_of_atoms)": 23.6, "thermal_expansion_along_a_at_300_K_by_a_learned_potential_in_10⁻⁶/K": 21.5, "thermal_expansion_along_b_at_300_K_by_a_learned_potential_in_10⁻⁶/K": 21.5, "thermal_expansion_along_c_at_300_K_by_a_learned_potential_in_10⁻⁶/K": 21.5}, "notes_on_the_results": {"notes": ["Thermal expansion, quasi-harmonic to first order, in the learned potential PET-OMAD, which learned PBEsol. The potential itself relaxed the crystal, to 13.04 Å³ per atom, and every value here is for that structure, which DFT didn't relax. The phonons are on a dense mesh, with the crystal pulled and pushed a little. It leaves out electrons, spins, defects, melting and other changes of phase, and any anharmonicity beyond the modes' shift with strain.", "At 300 K the mean linear coefficient is 21.5 × 10⁻⁶/K. The mean coefficient is 13.0 at 100 K, 19.5 at 200 K, 22.3 at 400 K, 22.7 at 500 K and 23.0 at 700 K. By 1000 K its mean length has changed by over 1.7%, beyond which this first-order theory isn't trusted. At face value, and if the crystal stays solid, it gives an average of 22.8 from 300 to 1000 K, which isn't counted as a result. The modes and the stiffness are kept as at 0 K, so a real crystal's coefficient usually rises further when hot.", "At 300 K the coefficient is the mean Grüneisen parameter, 2.37, times the heat capacity, 2.84 J/(K cm³), over three times the bulk modulus, 104.8 GPa by Reuss's bound, all at the volume that zero-point motion gives at 0 K. The first two multiply to the thermal pressure coefficient, by which the pressure rises at fixed volume: 6.75 MPa/K.", "The lowest third of the modes, at 101 cm⁻¹ on average and with 71% of their kinetic energy on Cd, have a Grüneisen parameter of 2.58, and add 8.4 × 10⁻⁶/K to the mean coefficient. For the middle third (204 cm⁻¹, 75% on F) those are 2.70 and 8.3, and for the highest (330 cm⁻¹, 97% on F) 1.75 and 4.8.", "Zero-point motion changes the static crystal's volume by +0.99%, and warming to 300 K by a further +1.30%. That takes the bulk modulus from the static crystal's 108.5 GPa to 100.0. The heat capacity at 300 K is 22.6 J/(K·mol of atoms) at constant volume, and 23.6 at constant pressure."]}, "run_times": {"this_calculation": ["The learned potential PET-OMAD, relaxation (3 atoms): 8 s on 4 vCPUs (AMD EPYC).", "The learned potential PET-OMAD, relaxation, and quasi-harmonic phonons in supercells (3-atom unit cell): 31 s on 4 vCPUs (AMD EPYC).", "Together these used 2.6 vCPU-minutes."]}}